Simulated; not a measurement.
{"formula": "Na5AuSe12", "space_group": "P2_1", "property": "spin–orbit splittings at the band edges", "method": {"name": "r²SCAN with spin–orbit coupling", "program": "dft", "known_error": "In our tests on 11 semiconductors with no atom heavier than tellurium, r²SCAN's split-off energies were typically 5% under the measured ones (in Carrier and Wei, arXiv:cond-mat/0403409), while its gaps are usually too narrow, and its spin splittings have had only one test against measurement (Sakano et al., arXiv:1205.3005)."}, "notes": ["The bands, and so the gap, were made self-consistent with spin–orbit coupling, with no atom moved.", "Coordinates of k are in the reciprocal axes of the conventional cell."], "caution": "The crystal's structure or ground state is in some doubt; see the notes after the results.", "structure": {"cell": {"a": 7.142, "b": 16.556, "c": 8.281, "beta": 107.22}, "sites": [["Na", "2a", 0.1224, 0, 0.0967], ["Na", "2a", 0.23, 0.1955, 0.0148], ["Na", "2a", 0.208, 0.7749, 0.3477], ["Na", "2a", 0.2852, 0.5548, 0.5776], ["Na", "2a", 0.3408, 0.3722, 0.2902], ["Au", "2a", 0.2114, 0.7847, 0.8427], ["Se", "2a", 0.003, 0.849, 0.573], ["Se", "2a", 0.0377, 0.6514, 0.7547], ["Se", "2a", 0.0464, 0.5919, 0.227], ["Se", "2a", 0.0933, 0.3553, 0.9405], ["Se", "2a", 0.1516, 0.9759, 0.5502], ["Se", "2a", 0.2323, 0.1793, 0.4845], ["Se", "2a", 0.3152, 0.5872, 0.1163], ["Se", "2a", 0.3548, 0.3891, 0.8313], ["Se", "2a", 0.3915, 0.943, 0.415], ["Se", "2a", 0.3896, 0.9167, 0.9182], ["Se", "2a", 0.4245, 0.7221, 0.1118], ["Se", "2a", 0.4856, 0.2028, 0.36]], "relaxed_in": "r²SCAN+rVV10", "starting_structure": "a measured one from the Crystallography Open Database"}, "values": {"r²SCAN_gap_without_the_coupling_eV": 1.11, "r²SCAN_gap_with_the_coupling_eV": 1.1, "valence_top_at": "near k = (0.06, 0, 0.37)", "conduction_bottom_at": "near k = (0.46, 0, −0.12)", "valence_spin_splitting_meV": 19, "conduction_spin_splitting_meV": 4}, "ground_state": {"method": "r²SCAN+rVV10", "program": "dft", "energy_above_hull_meV_per_atom": 0, "magnetic_order": "none"}, "notes_on_the_results": {"notes": ["Without the coupling, neither edge is a threefold level that lies clear of the other bands, so no split-off energy is given.", "Spins at the valence edge: the band's two branches lie 19 meV apart. The edge lies 0.099 Å⁻¹ from the zone-boundary point k = (0, 0, 0.5), where time reversal makes them meet, and 11 meV higher than the band there. The mean of the two branches is higher at the edge too, and without the coupling the edge already lies 0.08 Å⁻¹ from that point. So it has been moved by something besides the splitting, and no linear coefficient describes it. Close to that point the band's branches part by 2αk, with α of 0.18 eV Å along [2 0 −1] and next to nothing across it, which doesn't count as the edge's.", "Spins at the conduction edge: the band's two branches lie 3.7 meV apart. The edge lies 0.117 Å⁻¹ from the zone-boundary point k = (0.5, 0, 0), where time reversal makes them meet, and 23 meV lower than the band there. That is more than the splitting, so the edge has been moved by something else, and no linear coefficient describes it.", "The remaining notes are on the crystal's structure and ground state.", "At its size, the gap in r²SCAN+rVV10 is typically 20 to 40% too narrow, by our tests, and can be under half the real one."]}, "run_times": {"this_property": ["r²SCAN single point (36 atoms, 12 k-points): 2.1 min on 4 vCPUs (Intel Xeon).", "r²SCAN single point (36 atoms, 48 k-points): 36 s on 16 vCPUs (AMD EPYC).", "r²SCAN single point with band energies, 3 runs (36 atoms, 12 k-points): from 41 s (bands at 45 k-points) to 73 s (bands at 50 k-points) on 16 vCPUs, summing to 2.9 min.", "r²SCAN+SOC single point with band energies (36 atoms, 12 k-points, with a search for the band edges over many further k-points): 7.3 min on 16 vCPUs (AMD EPYC).", "Together these used 3.0 vCPU-hours."]}}